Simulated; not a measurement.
{"formula": "PdTeI", "space_group": "P4_2/mmc", "property": "optical response and colour of a metal", "method": {"name": "r²SCAN+rVV10", "program": "dft", "known_error": "In our tests on 21 metals, its reflectance near 633 nm missed the measured one by 4 percentage points in the median, but by 19 to 28 in copper, TiN and AuAl₂, and in an earlier test by 38 in VN."}, "notes": ["The spectrum is that of independent particles, without local fields or spin–orbit coupling. The free electrons' damping isn't calculated, but taken as 0.1 eV. The transitions between bands are smeared by 0.1 eV, and their lifetimes, which would smooth peaks and dips, are left out.", "A reflectance is a flat surface's at normal incidence, and the colour is that of its mirror reflection in daylight. They and ε are means over polarisations. The film is free-standing and has that mean ε, and the sunlight is AM1.5G. The sphere is far smaller than the wavelength, and a value for a range is a mean over photon energy.", "The lowest plasmon is taken as the first energy at which ε₁ rises through zero with an ε₂ under 2, or under 5 if that zero is sharp. The strongest peak of energy loss can lie far higher."], "caution": "Some of these results are doubtful; see the notes after them.", "structure": {"cell": {"a": 7.873, "c": 5.675}, "sites": [["Pd", "4j", 0.2504, 0, 0], ["Te", "4l", 0.2171, 0, 0.5], ["I", "4k", 0.2418, 0.5, 0.5]], "relaxed_in": "r²SCAN+rVV10", "starting_structure": "a calculated one from the Materials Project"}, "values": {"unscreened_plasma_energy_of_free_electrons_eV": 4.01, "least_unscreened_plasma_energy_over_polarisations_eV": 1.26, "polarisation_of_plasmon_and_onset": "along c", "lowest_plasmon_eV": 3.64, "interband_onset_eV": null, "width_of_clear_window_above_plasmon_eV": 0.0, "reflectance_percent": {"450 nm": 50, "550 nm": 51, "633 nm": 56, "650 nm": 57}, "permittivity_at_633_nm": {"ε1": 5.6, "ε2": 15}, "interband_ε2": {"0.5 eV": 16, "0.75 eV": 7.5, "1 eV": 2.8, "1.25 eV": 3.0, "1.5 eV": 7.8, "2 eV": 15, "3 eV": 8.4, "5 eV": 2.4}, "colour_CIELAB": {"L*": 77, "a*": 1, "b*": 2, "C*": 2}, "sunlight_absorbed_by_an_opaque_piece_percent": 46, "daylight_through_a_10_nm_film_percent": 31, "width_of_hyperbolic_range_eV": 1.01, "absorption_of_a_small_sphere_in_water_um2_per_um3": {"400 to 700 nm": 30, "700 to 1350 nm": 2.7}, "mean_interband_ε2_from_800_to_2500_nm": 6.3}, "ground_state": {"method": "r²SCAN+rVV10", "program": "dft", "energy_above_hull_meV_per_atom": 0, "magnetic_order": "none"}, "notes_on_the_results": {"notes": ["The free electrons' plasma energy is 4.01 eV (1.3 across c and 6.7 along c). The plasmon is given for light polarised along c, where the crystal conducts best. With the transitions between bands, the lowest plasmon lies at 3.64 eV, where that polarisation's ε₁ rises through zero and ε₂, with the free electrons' part, is 1.9. By axis, the lowest plasmons are: 3.96 eV (a zero at 0.31 eV is too damped) across c and 3.64 eV along c.", "Up to 8 eV, the mean ε₂ of the transitions between bands has local peaks of 15 at 2.0 eV, 4.3 at 4.4 eV and 6.7 at 6.3 eV. For light polarised along c, the ε₂ of the transitions between bands is already over 1 at 0.3 eV, the lowest energy that is looked at, so no onset is given. It is over 1 at the plasmon, so no clear window, in which it would stay under 1, opens there.", "At 633 nm, by axis, ε is 12 + 21i across c and −6.5 + 4.3i along c. Depending on the polarisation, it reflects 49% across c and 69% along c, a contrast of 20 points.", "Between 0.5 and 5 eV, a small sphere of it in water absorbs with its most prominent peak at 3.60 eV, where its cross-section for each volume is 59 μm² per μm³ and ε is −1.5 + 5.3i for the polarisation that absorbs most. The sphere's plasmon needs ε₁ near −3.5 and a small ε₂.", "From 0.74 eV to 1.75 eV the crystal is hyperbolic: ε₁ is negative for one polarisation and positive for another, and in both larger in size than ε₂. The loss matters least at 1.12 eV, where ε is 15 + 2.4i across c and −34 + 5.4i along c. Its lower end is set by the positive ε₁, and just beyond it ε is 6.8 + 7.2i across c. Its upper end is set by the positive ε₁, and just beyond it ε is 17 + 17i across c.", "Its free electrons move almost only along one direction. Such a metal often opens a gap by a Peierls distortion, which needs a larger cell or less symmetry than the relaxation allows."]}, "run_times": {"this_property": ["r²SCAN+rVV10 single point with independent-particle optics (12 atoms, 160 k-points, 116 empty bands): 45 min on 4 vCPUs (AMD EPYC)."]}}